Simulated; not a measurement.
{"formula": "CaAgSn2", "space_group": "Cmcm", "property": "orbital make-up of the electronic states", "method": {"name": "r²SCAN, with Löwdin's projections of the states", "program": "our DFT code", "known_error": "In our tests on 61 crystals, our DFT code and VASP agreed within 0.05 eV on a centre and 1 point on a share nine times in ten, but another choice of orbitals often changes a share by 10 to 60% of itself, and typically moves a centre by 0.1 eV, or by 0.3 for an early metal's d and 0.7 for a metal's p."}, "notes": ["Our DFT code projects the states on free atoms' orbitals, made orthogonal by Löwdin's method, and our own script averages over energy, so counts and shares are approximate.", "A shell's centre is the mean energy of the middle 80% of its filled states, over all its element's atoms, and its marks are the means around their 10% and 90% points. Its count includes its share of the bonds, so a formally empty shell has one too.", "Energies are from the Fermi level, and states are counted down to −12 eV, or −17 for Sn 5s and Sn 5p. A shell may have gaps between its marks, so its centre is a mean and needn't be a level. Weight in a distant band can pull a mark far out, and the centre too.", "Densities of states are of both spins, and are converged to about 5%, except beside narrow peaks and in dips. Those at the Fermi level are averaged over about 0.1 eV, so beside a steep edge they take in its tail.", "The rest of the states lies in shells that aren't named, such as most elements' outer s, or in no orbital, as between the atoms. Most metals' empty p shells aren't projected on, so their neighbours' counts and shares take in part of that weight.", "The empty d shell of Ca is projected on for the shares, and not for the counts.", "The d shell of Ca is wide enough to take in part of the neighbours' states, so its weight at the Fermi level can be too high.", "These states are calculated without spin–orbit coupling, which would split Sn 5p.", "The remaining notes are on the crystal's structure and ground state.", "r²SCAN puts grey tin, the reference for Sn, about 0.1 eV per atom too far below white tin, the metal (against the real difference in Mehl et al., arXiv:2010.07168). So a metal's formation energy can be about 0.1 eV too high for each Sn atom, as our fit to measured intermetallics also finds, with a wide scatter. That changes its energy above the hull only where elemental Sn is a competing phase."], "values": {"filled_shells": {"Ag 4d": {"electrons_per_atom": 9.8, "centre_eV": -5.4, "lower_mark_eV": -6.0, "upper_mark_eV": -4.5}, "Sn 5s": {"electrons_per_atom": 1.6, "centre_eV": -7.4, "lower_mark_eV": -9.7, "upper_mark_eV": -2.4}, "Sn 5p": {"electrons_per_atom": 3.1, "centre_eV": -2.88, "lower_mark_eV": -6.6, "upper_mark_eV": -0.7}}, "states_at_the_fermi_level_per_eV_per_atom": 0.36, "mean_states_per_eV_per_atom_in_ranges_from_the_fermi_level": {"−1.5 to 0 eV": 0.35, "−0.3 to 0 eV": 0.38, "0 to 0.3 eV": 0.31, "0 to 1.5 eV": 0.41}, "shares_at_the_fermi_level_percent": {"Sn 5p": 54, "Ca 3d": 25, "Sn 5s": 9, "Ag 4d": 4, "the rest": 8}, "states_at_the_fermi_level_per_eV_per_atom_of_its_element": {"Ca 3d": 0.35, "Ag 4d": 0.064, "Sn 5s": 0.062, "Sn 5p": 0.38}}, "structure": {"cell": {"a": 4.649, "b": 11.763, "c": 7.335}, "sites": [["Ca", "4c", 0, 0.0784, 0.25], ["Ag", "4c", 0, 0.8022, 0.25], ["Sn", "8f", 0, 0.3741, 0.0445]], "relaxed_in": "r²SCAN", "starting_structure": "a calculated one from the Alexandria database"}, "ground_state": {"method": "r²SCAN", "program": "our DFT code", "energy_above_hull_meV_per_atom": 64, "magnetic_order": "none"}, "notes_on_the_results": {"notes": ["Within 1.5 eV of the Fermi level the density of states, per eV and atom and averaged over about 0.1 eV, is highest (0.57) at +1.05 eV. Within 1.5 eV of the Fermi level it is lowest (0.29) at +0.25 eV."]}, "run_times": {"this_property": ["Our DFT code, r²SCAN single point with density of states, 2 runs (8 atoms, 320 k-points, 2,025-point k-mesh for the density of states): 21 to 25 s each on 16 vCPUs (AMD EPYC).", "Of these, the runs added for the analysis of the shells (methods run: r²SCAN) used 5.6 vCPU-minutes.", "Of these, the runs added for the analysis of the Fermi level (methods run: r²SCAN) used 6.7 vCPU-minutes.", "A calculation may also rest on runs that weren't added for it."]}}